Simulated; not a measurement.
{"formula": "Nd2Mn3Cu9P7", "space_group": "P-6", "property": "electric field gradients and quadrupole couplings", "method": {"name": "r²SCAN", "program": "our DFT code", "known_error": "In our tests on 74 crystals, none a known magnet or with a U, 83 quadrupole couplings lay typically 10% from the measured ones, but small ones can be far off, and in four salts with nearly degenerate d orbitals Fe's Mössbauer splittings were mostly 1.6 to 3 times too large."}, "notes": ["The gradients are for atoms at rest. Vzz is the tensor's principal value of largest size. A coupling is the size of eQVzz/h, for the isotope's tabulated quadrupole moment Q (Stone, IAEA, INDC(NDS)-0833, 2021). A site's number counts its element's sites in the structure's order.", "In our tests on five metals of lanthanides with 4f in the core, each relaxed in both codes, our DFT code's and VASP's gradients at atoms other than the lanthanide and Pt differed by up to a quarter, and small ones and their asymmetries by more.", "Any hyperfine field from the 4f moments of Nd is left out.", "The remaining notes are on the crystal's structure and ground state.", "Nd is calculated as trivalent, with its 4f electrons held in the core, so their moment and levels are left out. Its PAW file is pslibrary's, regenerated with an added f projector that was set by agreement with VASP.", "r²SCAN can give a metal moments that are too large, or that the real one lacks, and can choose the wrong order."], "caution": "Some of these results are doubtful; see the notes after them.", "values": {"sites": {"Nd1": {"Vzz_1e21_V_per_m2": null}, "Nd2": {"Vzz_1e21_V_per_m2": null}, "Mn": {"Vzz_1e21_V_per_m2": -1.37, "asymmetry": 0.5, "isotope": "55Mn", "quadrupole_coupling_size_MHz": 11.0, "highest_NQR_line_MHz": 3.15}, "Cu1": {"Vzz_1e21_V_per_m2": 0.55, "asymmetry": 0.15, "Vzz_axis": "at right angles to c (towards a neighbouring P)", "isotope": "63Cu", "quadrupole_coupling_size_MHz": 2.93, "highest_NQR_line_MHz": 1.47}, "Cu2": {"Vzz_1e21_V_per_m2": -1.49, "asymmetry": 0.41, "Vzz_axis": "at right angles to c (towards a neighbouring Cu)", "isotope": "63Cu", "quadrupole_coupling_size_MHz": 7.94, "highest_NQR_line_MHz": 4.08}, "Cu3": {"Vzz_1e21_V_per_m2": 1.58, "asymmetry": 0.65, "Vzz_axis": "along c", "isotope": "63Cu", "quadrupole_coupling_size_MHz": 8.42, "highest_NQR_line_MHz": 4.5}, "P1": {"Vzz_1e21_V_per_m2": 0.25, "asymmetry": 0.17}, "P2": {"Vzz_1e21_V_per_m2": -3.72, "asymmetry": 0.66}, "P3": {"Vzz_1e21_V_per_m2": 2.71, "asymmetry": 0.54}}}, "structure": {"cell": {"a": 9.569, "c": 3.844}, "sites": [["Nd", "1a", 0, 0, 0], ["Nd", "1d", "1/3", "2/3", 0.5], ["Mn", "3j", 0.4481, 0.2095, 0], ["Cu", "3j", 0.0934, 0.7171, 0], ["Cu", "3k", 0.0405, 0.2833, 0.5], ["Cu", "3k", 0.5049, 0.4522, 0.5], ["P", "1f", "2/3", "1/3", 0.5], ["P", "3j", 0.0776, 0.4519, 0], ["P", "3k", 0.2509, 0.2138, 0.5]], "relaxed_in": "r²SCAN", "starting_structure": "a measured one from the Crystallography Open Database"}, "ground_state": {"method": "r²SCAN", "program": "our DFT code", "energy_above_hull_meV_per_atom": 0, "magnetic_order_without_4f_moments": "ferrimagnetic", "kind_of_order_is_decided_in_this_method": false}, "notes_on_the_results": {"notes": ["In 10²¹ V/m², Vzz comes out as −5.96 (asymmetry 0.07) at Nd1 and −3.63 (asymmetry 0.11) at Nd2. That isn't given as a value, since the 4f electrons are frozen as a round shell, which leaves out their own gradient.", "By Löwdin's projections, Cu1's d orbitals hold 9.74 electrons, and dxy + dx²−y² − (dxz + dyz)/2 − dz² is 0.00, with z along the axis of Vzz; Cu2's d orbitals hold 9.74 electrons, and dxy + dx²−y² − (dxz + dyz)/2 − dz² is 0.00, with z along the axis of Vzz; Cu3's d orbitals hold 9.73 electrons, and dxy + dx²−y² − (dxz + dyz)/2 − dz² is −0.01, with z along the axis of Vzz. These counts move charge from anions to cations, so they compare only between sites with like neighbours, and to about 0.03 electron. A positive imbalance makes Vzz more positive, but uneven p orbitals, which aren't counted, often outweigh it.", "At Mn, P1, P2 and P3, a coarser mesh of k-points may change the gradient by up to a quarter, or by 0.04 × 10²¹ V/m² where it is small.", "The gradients are those of the magnetic state, whose order, uneven filling of the orbitals or slight distortion can give a site a gradient or an asymmetry that the structure's symmetry forbids. Where it makes a site's atoms differ, the largest is given. Vzz runs from +0.47 to +0.55 at Cu1, from −1.49 to −1.37 at Cu2, from +1.44 to +1.58 at Cu3, from −1.37 to −1.27 at Mn, from −3.72 to −3.40 at P2 and from +2.45 to +2.71 at P3. An NQR line leaves out the hyperfine field of that order, which would split it.", "The remaining notes are on the crystal's structure and ground state.", "The magnetic order is undecided, since the lowest states are too close to rank with confidence.", "A non-collinear magnetic order, of which none was calculated, is likely to be lower.", "In its magnetic order, a distortion shifts atoms by up to 0.03 Å, which is averaged out in the structure that is given."]}, "run_times": {"this_property": ["Our DFT code, r²SCAN single point with electric field gradients, 2 runs (21 atoms, spin-polarised): 2.3 min (294 k-points) and 4.7 min (624 k-points) on 16 vCPUs (AMD EPYC).", "Our DFT code, r²SCAN single point (21 atoms, 468 k-points, spin-polarised): 4.8 min on 16 vCPUs (AMD EPYC).", "Together these used 3.1 vCPU-hours."]}}